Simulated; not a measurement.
{"formula": "EuNpO4", "space_group": "R-3m", "property": "a calculation that gave no result", "of": {"calculation": "harmonic phonons", "settings": {"functional": "r2SCAN", "listed": true}}, "method": {"name": "harmonic phonons, for the crystal as relaxed in r²SCAN", "program": "dft"}, "notes": ["The remaining notes are on the crystal's structure and ground state.", "r²SCAN can make the volume of a compound of divalent Eu 5% too small. It also binds trivalent Eu too weakly, by about 0.6 eV for each Eu atom beyond its usual error, in our test against measurement.", "A partly filled 5f shell has several states in r²SCAN, and a calculation can end in one that is up to 0.1 eV per atom above the lowest, with another gap and another ranking of the magnetic orders.", "The ground state's moments on neptunium are the spins alone, without the orbital moments that spin–orbit coupling brings. The real moments on neptunium, and their order, may be quite different, or they may vanish.", "r²SCAN can give a metal moments that are too large, or that the real one lacks, and can choose the wrong order."], "caution": "The crystal's structure or ground state is in some doubt; see the notes after the results.", "structure": {"cell": {"a": 3.895, "c": 17.942}, "sites": [["Eu", "3a", 0, 0, 0], ["Np", "3b", 0, 0, 0.5], ["O", "6c", 0, 0, 0.1334], ["O", "6c", 0, 0, 0.384]], "relaxed_in": "r²SCAN", "starting_structure": "a calculated one, made by putting other elements into a structure from the Materials Project or the Crystallography Open Database and relaxing it with the learned potential PET-OMat"}, "ground_state": {"method": "r²SCAN", "program": "dft", "energy_above_hull_meV_per_atom": 0, "magnetic_order": "ferromagnetic", "kind_of_order_is_decided_in_this_method": false}, "notes_on_the_results": {"notes": ["It was stopped before it finished.", "The remaining notes are on the crystal's structure and ground state.", "Its Eu has a moment of about 6 μB, which marks it as trivalent, or nearly so. The real trivalent ion has no moment in its ground state, since its orbital moment, which is left out here, cancels its spin. r²SCAN also puts its one empty majority-spin 4f level at or just above the Fermi level, which closes any real gap or makes it far too narrow.", "The magnetic order is undecided, since an order that lay near or below parallel spins in rougher runs has no final run on this structure.", "A distortion to a lower symmetry strains the crystal by up to 0.9% and shifts atoms by up to 0.06 Å, which is averaged out in the structure that is given.", "r²SCAN puts europium's filled 4f states too high, which often closes a gap, and then makes its magnetic order unreliable. In that functional the crystal's electrons nearly fill whole bands, so the real one may well be a semiconductor. r²SCAN puts the filled 5f levels of neptunium too high and the empty ones too low, which can close a gap, and then makes its magnetic order unreliable. Such salts are usually insulators, so the real crystal may well have a gap."]}, "run_times": {"this_calculation": ["r²SCAN single point, with its SCF unconverged, 132 runs (spin-polarised): from 9.6 min (24 atoms, 144 k-points) to 84 min (48 atoms, 72 k-points) on 16 vCPUs, summing to 102 h.", "r²SCAN single point, 2 runs (24 atoms, 144 k-points, spin-polarised): 12 to 20 min each on 32 vCPUs (Intel Xeon).", "r²SCAN single point, 5 runs (24 atoms, 144 k-points, spin-polarised): 11 to 23 min each on 16 vCPUs, summing to 93 min.", "Together these used 1678 vCPU-hours."]}}